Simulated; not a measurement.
{"formula": "BaZn2Ga2", "space_group": "P4/nmm", "property": "orbital make-up of the electronic states", "method": {"name": "r²SCAN, with Löwdin's projections of the states", "program": "our DFT code", "known_error": "In our tests on 61 crystals, our DFT code and VASP agreed within 0.05 eV on a centre and 1 point on a share nine times in ten, but another choice of orbitals often changes a share by 10 to 60% of itself, and typically moves a centre by 0.1 eV, or by 0.3 for an early metal's d and 0.7 for a metal's p."}, "notes": ["Our DFT code projects the states on free atoms' orbitals, made orthogonal by Löwdin's method, and our own script averages over energy, so counts and shares are approximate.", "A shell's centre is the mean energy of the middle 80% of its filled states, over all its element's atoms, and its marks are the means around their 10% and 90% points. Its count includes its share of the bonds, so a formally empty shell has one too.", "In our tests against measurement (in arXiv:1505.05245 and arXiv:2007.11150), r²SCAN put the d states of Zn and Cd 1.6 to 3.2 eV too high.", "Energies are from the Fermi level, and states are counted down to −17 eV. A shell may have gaps between its marks, so its centre is a mean and needn't be a level. Weight in a distant band can pull a mark far out, and the centre too.", "Densities of states are of both spins, and are converged to about 5%, except beside narrow peaks and in dips. Those at the Fermi level are averaged over about 0.1 eV, so beside a steep edge they take in its tail.", "The rest of the states lies in shells that aren't named, such as most elements' outer s, or in no orbital, as between the atoms. Most metals' empty p shells aren't projected on, so their neighbours' counts and shares take in part of that weight.", "The empty d shell of Ba is projected on for the shares, and not for the counts.", "The d shell of Ba is wide enough to take in part of the neighbours' states, so its weight at the Fermi level can be too high.", "These states are calculated without spin–orbit coupling, which would split Ba 5p."], "caution": "The crystal's structure or ground state is in some doubt; see the notes after the results.", "values": {"filled_shells": {"Ba 5p": {"electrons_per_atom": 6.0, "centre_eV": -13.28, "lower_mark_eV": -13.5, "upper_mark_eV": -12.2}, "Zn 3d": {"electrons_per_atom": 10.0, "centre_eV": -7.27, "lower_mark_eV": -7.6, "upper_mark_eV": -7.0}, "Ga 4s": {"electrons_per_atom": 1.6, "centre_eV": -5.91, "lower_mark_eV": -8.4, "upper_mark_eV": -2.2}, "Ga 4p": {"electrons_per_atom": 3.0, "centre_eV": -2.19, "lower_mark_eV": -7.1, "upper_mark_eV": -0.3}}, "states_at_the_fermi_level_per_eV_per_atom": 0.4, "mean_states_per_eV_per_atom_in_ranges_from_the_fermi_level": {"−1.5 to 0 eV": 0.52, "−0.3 to 0 eV": 0.48, "0 to 0.3 eV": 0.39, "0 to 1.5 eV": 0.28}, "shares_at_the_fermi_level_percent": {"Ga 4p": 54, "Ba 5d": 28, "Ga 4s": 4, "Zn 3d": 1, "the rest": 12}, "states_at_the_fermi_level_per_eV_per_atom_of_its_element": {"Ba 5d": 0.58, "Zn 3d": 0.014, "Ga 4s": 0.042, "Ga 4p": 0.55}}, "structure": {"origin_choice": 2, "cell": {"a": 4.465, "c": 11.005}, "sites": [["Ba", "2c", 0.25, 0.25, 0.2485], ["Zn", "2a", 0.75, 0.25, 0], ["Zn", "2c", 0.25, 0.25, 0.6291], ["Ga", "2b", 0.75, 0.25, 0.5], ["Ga", "2c", 0.25, 0.25, 0.8747]], "relaxed_in": "r²SCAN", "starting_structure": "a calculated one from the Alexandria database"}, "ground_state": {"method": "r²SCAN", "program": "our DFT code", "energy_above_hull_meV_per_atom": 37, "magnetic_order": "none"}, "notes_on_the_results": {"notes": ["Within 1.5 eV of the Fermi level the density of states, per eV and atom and averaged over about 0.1 eV, is highest (0.68) at −0.60 eV. It stays above half of that from −1.63 to +0.53 eV, which reaches beyond those 1.5 eV. Within 1.5 eV of the Fermi level it is lowest (0.11) at +1.25 eV.", "The remaining notes are on the crystal's structure and ground state.", "Another structure of this formula, one from OQMD in space group I4/mmm, lies 15 meV per atom below the crystal."]}, "run_times": {"this_property": ["Our DFT code, r²SCAN single point with density of states, 2 runs (10 atoms, 256 k-points, 1,350-point k-mesh for the density of states): 20 s each on 16 vCPUs (AMD EPYC).", "Of these, the runs added for the analysis of the shells (methods run: r²SCAN) used 5.3 vCPU-minutes.", "Of these, the runs added for the analysis of the Fermi level (methods run: r²SCAN) used 5.3 vCPU-minutes.", "A calculation may also rest on runs that weren't added for it."]}}